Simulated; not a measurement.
{"series": "Guests making the same hops into vacancies of amorphous Ru₇₂B₂₈, in which only the guest changes", "guest": "Ru", "host": "amorphous Ru₇₂B₂₈", "what": "One Ru atom on a site of Ru, hopping into a vacancy of that site's element beside it. A real glass needn't diffuse by vacancies, which can close up, above all when it's warm.", "method": "Plane-wave PAW DFT in our DFT code, in neutral cells at the host's own lattice, with a Gaussian smearing of 0.1 eV and no vibrational terms. r²SCAN relaxed the atoms to about 0.025 eV/Å, and ran climbing-image elastic bands to 0.06, at the one k-point (¼, ¼, ¼) and without the program's default test that a top has only one unstable direction. Its energies are single points with a search for lower electronic states, on a shifted 2×2×2 mesh, with a smooth cutoff centred on 510 eV, and are extrapolated to no smearing. PBEsol and RPBE have the same structures, scaled to the host's volume in that functional, with no relaxation or search of their own, so a very low barrier can come out negative. They start from r²SCAN's state, or for a foreign guest from V to Ni afresh, with a moment on it.", "search": "The learned potential PET-MAD-S 1.6 tried 24 random vacancies, each with up to three of its nearest like atoms. 24 stayed open at both ends of a hop with a barrier, and each took its easiest such hop. r²SCAN ran 12 of them for the host's own atom, and these are among those that it confirmed. So they aren't a fair sample of all its sites, and probably favour that atom over a guest. A guest starts from that atom's band. The potential also relaxed three bowed paths for it, and r²SCAN ran the lowest that went another way, if that was about as low. Other neighbours' hops, and the vacancy's way back round the guest, weren't tried.", "definitions": "The substitution energy is that of exchanging a host atom for the guest, with both elements as reservoirs. It and the binding count from any lower state to which the host relaxed once its atom was put back (host_settled_by_eV). A vacancy's formation energy is against its own element too. The binding is positive where the guest makes the vacancy cheaper to form. The barrier is the path's top over its start. The activation over the host's own atom is the guest's barrier, less that atom's on the same hop and less the binding. An element's reference is its crystal, relaxed in each functional: hexagonal close-packed Ru. A rate is (kT/h) exp(−barrier/kT), with that prefactor assumed, for a guest that is already at the start. It ignores the hop back, and so is no rate of diffusion. Neighbours lie within 0.45 Å of the sum of the two covalent radii. Charges and volumes are Bader's, and are null where the program warned of unstable basins at or beside the guest, and for Be, whose charges proved erratic. Moments are Hirshfeld's, and in a host that is otherwise no magnet a small one on the cell alone may be an artefact. atoms_near lists those within 3.6 Å of the guest, by their x, y and z from it in Å. band is at the one k-point, and gives each image's distance of the guest from its start in Å, and its energy in eV. Of the other bands, an unfinished one was usually stopped as too high, so its top is no saddle, and one to no well ends under 0.05 eV below its top. band's_warnings are the program's own codes. estimated_change_at_a_relaxed_volume_eV comes from the pressures and the bulk modulus, and isn't included in any value.", "lab_check": "This missed its check. In 16 cases in Pd–Cu–Si and Fe–Ni–B glasses, changes between guests in the main method's mean activation over the host's own atom were set against those in measured activation energies of diffusion (as tabulated by Faupel et al., Rev. Mod. Phys., 2003). They were off by a mean of 0.92 eV, or 105% of their measured size, and 20 of the 45 over 0.3 eV had the right sign. No barrier, binding, substitution energy or vacancy's energy was checked by itself.", "known_errors": "Sites differ, and one guest's barriers in one host scatter by a median 60% of their mean. A missed path leaves a barrier too high. Twice as many bowed paths from another seed moved 48 barriers by a mean of 0.000 eV (0.0% of their mean size). Going from the one k-point to the mesh moved 1309 barriers of voids and vacancies by a mean of 0.05 eV (5% of their mean size), and a 3×3×3 mesh then moved 16 voids' barriers by a mean of 0.02 eV (1% of their mean size). VASP's r²SCAN, on the same structures, differed from 23 barriers by a mean of 0.005 eV (0.5% of their mean size). The test of a top's order left 13 voids' barriers unchanged, 12 of them in metallic glasses. Three more, in trial cells of nitrides, gave no comparison, as the repeat found a lower start. No larger cell was tried.", "the_host": {"cells": "3 periodic cells with no surface, chosen from four or five for a low energy and no strong Bragg peak, though so small a cell can be partly ordered or demixed. Learned potentials quenched them from the melt (NEP89, under 1 GPa, at about 10, 40 and 600 K/ps). The learned PET-MAD-S 1.6 annealed each briefly and kept whichever of 270 or more local disturbances, swaps of unlike atoms among them, lowered it, and r²SCAN relaxed it to about zero stress. Such a glass can still settle further, and a deposited film can be more porous, less pure or crystalline.", "atoms_in_a_cell": {"B": 30, "Ru": 78}, "in_r²SCAN_without_spin": {"density_g_cm3": 10.73, "one_cell's_rough_bulk_modulus_GPa": 310, "states_at_the_Fermi_level_per_eV_and_atom": 0.76, "mean_Bader_charges_e": {"B": -0.12, "Ru": 0.05}}}, "over_the_hops": {"on_Ru_sites": {"barrier_eV": {"count": 4, "mean": {"r²SCAN": 0.79, "PBEsol": 0.77, "RPBE": 0.7}, "r²SCAN's_range": [0.37, 1.7], "r²SCAN's_standard_error": 0.31, "methods'_agreement_beyond_0.05_eV": {"on_each_member's_sign": {"agree": 4, "disagree": 0}, "on_each_pair's_order": {"agree": 5, "disagree": 0, "too_close_to_tell": 1}}}}}, "hops": [{"hop": 1, "cell": 1, "between_sites_of": "Ru", "barrier_eV": {"r²SCAN": 0.53, "PBEsol": 0.41, "RPBE": 0.45}, "end_over_start_eV": {"r²SCAN": -0.44, "PBEsol": -0.58, "RPBE": -0.38}, "vacancy's_formation_energy_with_no_guest_eV": {"r²SCAN": 1.32, "PBEsol": 1.59, "RPBE": 1.26}, "log10_of_the_hop's_rate_per_s": {"100 °C": {"r²SCAN": 5.8, "PBEsol": 7.3, "RPBE": 6.9, "spread": 1.5}, "400 °C": {"r²SCAN": 9.2, "PBEsol": 10.1, "RPBE": 9.8, "spread": 0.9}}, "in_r²SCAN": {"at_the_start": {"neighbours": {"B": {"count": 3, "shortest_Å": 2.06, "mean_Å": 2.18}, "Ru": {"count": 9, "shortest_Å": 2.67, "mean_Å": 2.81}}, "charge_e": 0.03, "volume_Å³": 15.1, "moment_μB": 0.0, "atoms_near": "B 1.34 0.99 1.21; B 0.07 -2.13 0.47; B -0.80 1.80 -1.14; Ru -1.89 -1.16 1.48; Ru -1.40 -2.03 -1.05; Ru -1.72 1.79 1.03; Ru 0.13 0.62 -2.65; Ru 1.37 2.28 -0.64; Ru -2.44 0.41 -1.23; Ru -0.29 0.41 2.82; Ru 1.89 -1.21 1.85; Ru 3.19 0.68 0.11; Ru 0.42 2.89 2.02"}, "at_the_top": {"neighbours": {"B": {"count": 2, "shortest_Å": 2.06, "mean_Å": 2.12}, "Ru": {"count": 10, "shortest_Å": 2.63, "mean_Å": 2.98}}, "charge_e": 0.07, "volume_Å³": 16.2, "moment_μB": 0.4, "cell's_moment_μB": 0.6, "moment's_size_in_each_method_μB": {"r²SCAN": 0.4, "PBEsol": 0.0, "RPBE": 0.0}, "atoms_near": "B 0.50 1.33 1.50; B -0.79 -1.84 0.82; Ru -0.49 1.15 -2.31; Ru -2.05 -1.49 -0.84; Ru 1.51 -0.67 2.32; B -1.34 2.40 -0.91; Ru 0.77 2.80 -0.25; Ru -1.87 2.05 1.08; Ru -2.34 -0.53 1.78; Ru 2.67 1.34 0.61; Ru -0.23 -1.58 -2.66; B 0.71 -2.75 1.38; Ru 0.14 -3.26 -0.63; Ru -3.04 0.92 -1.04; Ru 2.28 1.50 -2.02; Ru 2.62 -2.23 0.50; Ru -0.76 1.02 3.28"}, "moving_most_across_the_top": "the guest", "at_the_end": {"neighbours": {"B": {"count": 3, "shortest_Å": 2.16, "mean_Å": 2.27}, "Ru": {"count": 11, "shortest_Å": 2.68, "mean_Å": 2.89}}, "charge_e": 0.07, "volume_Å³": 14.7, "moment_μB": 0.0}, "jump_Å": 1.78, "neighbours_left_behind": 5, "other_atoms_that_moved_over_1_Å": [], "band": [[0.0, 0.0], [0.0, 0.04], [0.1, 0.06], [0.4, 0.24], [0.8, 0.44], [1.3, 0.16], [1.7, -0.26], [1.8, -0.34], [1.8, -0.49]], "moved_with_spin": false, "rise_in_the_cell's_pressure_from_start_to_top_GPa": -0.33, "estimated_change_at_a_relaxed_volume_eV": {"barrier": -0.01}}}, {"hop": 2, "cell": 1, "between_sites_of": "Ru", "barrier_eV": {"r²SCAN": 0.56, "PBEsol": 0.57, "RPBE": 0.46}, "end_over_start_eV": {"r²SCAN": -0.84, "PBEsol": -0.79, "RPBE": -0.85}, "vacancy's_formation_energy_with_no_guest_eV": {"r²SCAN": 1.85, "PBEsol": 2.08, "RPBE": 1.79}, "log10_of_the_hop's_rate_per_s": {"100 °C": {"r²SCAN": 5.3, "PBEsol": 5.2, "RPBE": 6.6, "spread": 1.4}, "400 °C": {"r²SCAN": 8.9, "PBEsol": 8.9, "RPBE": 9.7, "spread": 0.8}}, "in_r²SCAN": {"at_the_start": {"neighbours": {"B": {"count": 2, "shortest_Å": 2.15, "mean_Å": 2.17}, "Ru": {"count": 9, "shortest_Å": 2.46, "mean_Å": 2.74}}, "charge_e": 0.02, "volume_Å³": 14.7, "moment_μB": 0.0, "atoms_near": "B -0.66 -1.80 -0.96; B -1.44 -0.29 -1.63; Ru 2.20 1.00 -0.50; Ru -1.98 1.52 -0.74; Ru 0.28 -1.47 2.15; Ru 1.36 1.14 1.96; Ru -1.76 0.48 1.93; Ru 0.47 -0.73 -2.59; Ru -2.60 -1.23 -0.04; Ru -0.17 2.87 0.45; B 2.81 -0.60 0.93; Ru 0.42 2.26 -2.25; B 2.45 -1.14 -2.24; B -0.28 0.35 3.49; Ru -1.19 -3.35 0.49"}, "at_the_top": {"neighbours": {"B": {"count": 3, "shortest_Å": 2.2, "mean_Å": 2.35}, "Ru": {"count": 9, "shortest_Å": 2.66, "mean_Å": 2.92}}, "charge_e": 0.12, "volume_Å³": 15.5, "moment_μB": 0.0, "atoms_near": "B -1.20 -1.17 -1.44; B 1.44 -0.95 1.40; B 2.53 0.24 0.67; Ru -0.47 -0.75 2.51; Ru 1.87 1.83 -0.74; Ru 1.13 1.87 1.74; B -1.92 0.34 -2.01; Ru 0.12 0.02 -2.81; Ru -1.94 1.26 1.60; Ru -2.87 -0.49 -0.27; Ru -1.49 -2.55 0.38; B 2.07 -0.48 -2.29; Ru -2.13 2.20 -1.01; Ru 0.14 -2.67 -1.99; Ru -0.38 3.35 0.21; Ru 0.77 -2.99 1.43; Ru 2.84 -1.94 -0.01; B -0.48 1.30 3.25"}, "moving_most_across_the_top": "the guest", "at_the_end": {"neighbours": {"B": {"count": 5, "shortest_Å": 2.14, "mean_Å": 2.21}, "Ru": {"count": 9, "shortest_Å": 2.76, "mean_Å": 2.83}}, "charge_e": 0.05, "volume_Å³": 13.9, "moment_μB": 0.0}, "jump_Å": 2.36, "neighbours_left_behind": 7, "other_atoms_that_moved_over_1_Å": [], "band": [[0.0, 0.0], [0.1, 0.09], [0.3, 0.32], [0.6, 0.44], [0.8, 0.46], [1.4, 0.22], [1.8, 0.1], [2.1, -0.26], [2.3, -0.66], [2.4, -0.85]], "moved_with_spin": false, "rise_in_the_cell's_pressure_from_start_to_top_GPa": 0.07, "estimated_change_at_a_relaxed_volume_eV": {"barrier": 0.0}}}, {"hop": 3, "cell": 2, "between_sites_of": "Ru", "barrier_eV": {"r²SCAN": 0.37, "PBEsol": 0.34, "RPBE": 0.35}, "end_over_start_eV": {"r²SCAN": -0.53, "PBEsol": -0.54, "RPBE": -0.5}, "vacancy's_formation_energy_with_no_guest_eV": {"r²SCAN": 1.36, "PBEsol": 1.6, "RPBE": 1.32}, "log10_of_the_hop's_rate_per_s": {"100 °C": {"r²SCAN": 7.9, "PBEsol": 8.3, "RPBE": 8.2, "spread": 0.4}, "400 °C": {"r²SCAN": 10.4, "PBEsol": 10.6, "RPBE": 10.6, "spread": 0.2}}, "in_r²SCAN": {"at_the_start": {"neighbours": {"B": {"count": 1, "shortest_Å": 2.23, "mean_Å": 2.23}, "Ru": {"count": 9, "shortest_Å": 2.5, "mean_Å": 2.67}}, "charge_e": 0.09, "volume_Å³": 14.6, "moment_μB": 0.0, "atoms_near": "B -1.88 0.63 -1.01; Ru 1.51 -0.73 1.85; Ru -0.42 -2.36 1.05; Ru 2.05 1.59 0.44; Ru 2.02 0.22 -1.69; Ru -0.31 1.87 -1.87; Ru 1.55 -2.12 -0.51; Ru -2.56 -0.60 0.74; Ru 0.30 1.59 2.23; Ru -1.77 2.04 0.58; B 0.07 0.03 -3.07; B -1.93 0.86 2.29; B -2.72 -0.87 -1.38; Ru -0.84 -0.62 3.22"}, "at_the_top": {"neighbours": {"B": {"count": 3, "shortest_Å": 2.12, "mean_Å": 2.21}, "Ru": {"count": 10, "shortest_Å": 2.54, "mean_Å": 2.88}}, "charge_e": 0.06, "volume_Å³": 15.0, "moment_μB": 0.0, "atoms_near": "B -1.65 1.32 -0.21; B -2.01 -0.55 -0.53; B 0.51 0.66 -2.20; Ru 2.00 -1.52 0.32; Ru -0.10 -1.75 1.90; Ru 0.12 2.52 -1.00; Ru 2.42 0.87 -0.87; Ru -2.23 0.00 1.60; Ru -1.68 0.84 -2.25; Ru 1.73 -0.02 2.48; Ru -0.17 -3.14 -0.29; B -0.31 -0.73 -3.08; Ru -1.27 2.58 1.40; Ru 1.77 -1.09 -2.44; Ru -2.58 -2.41 0.49; Ru 2.46 2.27 1.31"}, "moving_most_across_the_top": "B, 2.1 Å from the guest", "at_the_end": {"neighbours": {"B": {"count": 4, "shortest_Å": 2.18, "mean_Å": 2.21}, "Ru": {"count": 11, "shortest_Å": 2.7, "mean_Å": 2.91}}, "charge_e": 0.08, "volume_Å³": 14.4, "moment_μB": 0.0}, "jump_Å": 2.17, "neighbours_left_behind": 4, "other_atoms_that_moved_over_1_Å": [], "band": [[0.0, 0.0], [0.4, 0.31], [0.8, 0.26], [1.1, 0.43], [1.6, 0.19], [2.1, -0.3], [2.2, -0.49]], "moved_with_spin": false, "rise_in_the_cell's_pressure_from_start_to_top_GPa": -0.31, "estimated_change_at_a_relaxed_volume_eV": {"barrier": -0.01}}}, {"hop": 4, "cell": 3, "between_sites_of": "Ru", "barrier_eV": {"r²SCAN": 1.7, "PBEsol": 1.74, "RPBE": 1.56}, "end_over_start_eV": {"r²SCAN": 0.33, "PBEsol": 0.2, "RPBE": 0.28}, "vacancy's_formation_energy_with_no_guest_eV": {"r²SCAN": 1.11, "PBEsol": 1.45, "RPBE": 1.13}, "log10_of_the_hop's_rate_per_s": {"100 °C": {"r²SCAN": -10.1, "PBEsol": -10.6, "RPBE": -8.2, "spread": 2.4}, "400 °C": {"r²SCAN": 0.4, "PBEsol": 0.1, "RPBE": 1.4, "spread": 1.3}}, "in_r²SCAN": {"at_the_start": {"neighbours": {"B": {"count": 4, "shortest_Å": 2.16, "mean_Å": 2.22}, "Ru": {"count": 9, "shortest_Å": 2.48, "mean_Å": 2.77}}, "charge_e": 0.07, "volume_Å³": 13.9, "moment_μB": 0.0, "atoms_near": "B -0.91 0.54 -1.88; B 1.64 1.19 0.78; B 0.80 -0.11 -2.08; B 0.10 -1.43 1.81; Ru -1.95 -0.60 1.41; Ru 0.51 2.18 -1.49; Ru 2.21 -0.85 1.28; Ru 1.34 -2.00 -1.19; Ru -0.76 -2.67 0.20; Ru -0.14 2.46 1.34; Ru 2.57 0.54 -1.05; Ru -2.39 -1.03 -1.17; Ru -0.08 0.32 3.11; B -1.50 2.32 -2.06"}, "at_the_top": {"neighbours": {"B": {"count": 3, "shortest_Å": 2.06, "mean_Å": 2.18}, "Ru": {"count": 8, "shortest_Å": 2.41, "mean_Å": 2.84}}, "charge_e": 0.08, "volume_Å³": 15.0, "moment_μB": 0.0, "atoms_near": "B -0.12 -0.43 -2.01; B 2.10 0.52 0.42; B -0.77 1.20 -1.76; Ru -1.25 -1.55 1.37; Ru 0.58 1.91 1.52; Ru 1.46 1.47 -1.61; Ru -1.70 -1.92 -1.26; Ru -1.81 0.79 2.25; B 0.67 -2.24 1.88; Ru 2.52 -1.44 1.06; Ru -0.43 2.98 -0.69; Ru 0.60 -0.39 3.03; B -3.23 1.21 0.41; Ru 3.35 -0.17 -1.22; Ru -0.09 -3.59 0.19"}, "moving_most_across_the_top": "the guest", "at_the_end": {"neighbours": {"B": {"count": 3, "shortest_Å": 2.17, "mean_Å": 2.24}, "Ru": {"count": 11, "shortest_Å": 2.59, "mean_Å": 2.84}}, "charge_e": 0.06, "volume_Å³": 14.2, "moment_μB": 0.0}, "jump_Å": 2.44, "neighbours_left_behind": 8, "other_atoms_that_moved_over_1_Å": [], "band": [[0.0, 0.0], [0.0, 0.23], [0.1, 0.18], [0.4, 0.77], [1.1, 1.61], [1.5, 1.56], [1.9, 1.31], [2.4, 0.56], [2.5, 0.39], [2.4, 0.56], [2.4, 0.42]], "band's_warnings": ["neb_end_point"], "moved_with_spin": false, "rise_in_the_cell's_pressure_from_start_to_top_GPa": 0.55, "estimated_change_at_a_relaxed_volume_eV": {"barrier": 0.01}}}], "run_times": ["r²SCAN relaxations and elastic bands in our DFT code, for a hop into a vacancy, 4 runs (107 atoms): 33 to 49 s each on one H200.", "searches for lower electronic states, and single points in r²SCAN, PBEsol and RPBE, in our DFT code, 4 runs (107 atoms): 2,518 to 3,201 s each on 16 vCPUs (AMD EPYC, Intel Xeon).", "r²SCAN relaxation of an element's crystal in our DFT code (2 atoms): 12 s on 8 vCPUs (AMD EPYC).", "PBEsol relaxation of an element's crystal in our DFT code (2 atoms): 9 s on 8 vCPUs (AMD EPYC).", "RPBE relaxation of an element's crystal in our DFT code (2 atoms): 8 s on 8 vCPUs (AMD EPYC).", "searches for lower electronic states, and single points in r²SCAN, PBEsol and RPBE, in our DFT code (108 atoms): 31 s on one H100.", "searches for lower electronic states, and single points in r²SCAN, PBEsol and RPBE, in our DFT code, 2 runs (108 atoms): 33 to 41 s each on one H200."]}